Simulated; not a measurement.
{"formula": "Y5Co2Sb", "space_group": "Fmmm", "property": "orbital make-up of the electronic states", "method": {"name": "r²SCAN, with Löwdin's projections of the states", "program": "our DFT code", "known_error": "In our tests on 61 crystals, our DFT code and VASP agreed within 0.05 eV on a centre and 1 point on a share nine times in ten, but another choice of orbitals often changes a share by 10 to 60% of itself, and typically moves a centre by 0.1 eV, or by 0.3 for an early metal's d and 0.7 for a metal's p."}, "notes": ["Our DFT code projects the states on free atoms' orbitals, made orthogonal by Löwdin's method, and our own script averages over energy, so counts and shares are approximate.", "A shell's centre is the mean energy of the middle 80% of its filled states, over all its element's atoms, and its marks are the means around their 10% and 90% points. Its count includes its share of the bonds, so a formally empty shell has one too.", "Energies are from the Fermi level, and states are counted down to −12 eV, or −17 for Y 4d, Sb 5s and Sb 5p. A shell may have gaps between its marks, so its centre is a mean and needn't be a level. Weight in a distant band can pull a mark far out, and the centre too.", "Densities of states are of both spins, and are converged to about 5%, except beside narrow peaks and in dips. Those at the Fermi level are averaged over about 0.1 eV, so beside a steep edge they take in its tail.", "The rest of the states lies in shells that aren't named, such as most elements' outer s, or in no orbital, as between the atoms. Most metals' empty p shells aren't projected on, so their neighbours' counts and shares take in part of that weight.", "The d shell of Y is wide enough to take in part of the neighbours' states, so its weight in the filled states and at the Fermi level can be too high.", "These states are calculated without spin–orbit coupling, which would split Sb 5p.", "The remaining notes are on the crystal's structure and ground state.", "r²SCAN puts the magnetic metals Cr, Fe and Co too low in energy beside many of their compounds, so one that has been made can seem unstable, most of all where that element is among its competing phases.", "r²SCAN can give a metal moments that are too large, or that the real one lacks, and can choose the wrong order."], "caution": "The crystal's structure or ground state is in some doubt; see the notes after the results.", "structure": {"cell": {"a": 10.81, "b": 10.89, "c": 13.487}, "sites": [["Y", "8e", 0.25, 0.25, 0], ["Y", "16m", 0, 0.16, 0.142], ["Y", "16n", 0.1567, 0, 0.3679], ["Co", "8g", 0.106, 0, 0], ["Co", "8h", 0, 0.3623, 0], ["Sb", "8f", 0.25, 0.25, 0.25]], "relaxed_in": "r²SCAN", "starting_structure": "a calculated one, made by putting other elements into a structure from the Materials Project or the Crystallography Open Database and relaxing it with the learned potential PET-OMat"}, "values": {"filled_shells": {"Y 4d": {"electrons_per_atom": 2.1, "centre_eV": -1.72, "lower_mark_eV": -3.8, "upper_mark_eV": -0.4}, "Co 3d": {"electrons_per_atom": 7.8, "centre_eV": -1.96, "lower_mark_eV": -3.0, "upper_mark_eV": -0.9}, "Sb 5s": {"electrons_per_atom": 1.5, "centre_eV": -9.94, "lower_mark_eV": -10.1, "upper_mark_eV": -8.4}, "Sb 5p": {"electrons_per_atom": 3.9, "centre_eV": -3.21, "lower_mark_eV": -4.2, "upper_mark_eV": -1.4}}, "states_at_the_fermi_level_per_eV_per_atom": 0.51, "mean_states_per_eV_per_atom_in_ranges_from_the_fermi_level": {"−1.5 to 0 eV": 1.04, "−0.3 to 0 eV": 0.49, "0 to 0.3 eV": 0.75, "0 to 1.5 eV": 1.15}, "shares_at_the_fermi_level_percent": {"Y 4d": 66, "Co 3d": 16, "Sb 5p": 2, "the rest": 17}, "states_at_the_fermi_level_per_eV_per_atom_of_its_element": {"Y 4d": 0.54, "Co 3d": 0.32, "Sb 5s": 0.006, "Sb 5p": 0.066}}, "ground_state": {"method": "r²SCAN", "program": "our DFT code", "energy_above_hull_meV_per_atom": 39, "magnetic_order": "antiferromagnetic"}, "notes_on_the_results": {"notes": ["Within 1.5 eV of the Fermi level the density of states, per eV and atom and averaged over about 0.1 eV, is highest (1.77) at −1.20 eV. It stays above half of that from −1.48 to −0.88 eV. Within 1.5 eV of the Fermi level it is lowest (0.46) at −0.10 eV.", "The remaining notes are on the crystal's structure and ground state.", "The crystal's relaxation began in space group I4/mcm with 16 atoms in the primitive cell, and didn't keep that symmetry.", "Against the structure on which the magnetic orders were first compared, the lowest one's relaxation strains the crystal by up to 1.2% and shifts atoms by up to 0.28 Å."]}, "run_times": {"this_property": ["Our DFT code, r²SCAN single point with density of states (32 atoms, 100 k-points, 384-point k-mesh for the density of states, spin-polarised): 18 min on 16 vCPUs (Intel Xeon)."]}}